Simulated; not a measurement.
{"formula": "NaGaPaCl6", "space_group": "P-31c", "property": "refractive index and optical absorption", "method": {"name": "r²SCAN+rVV10 by independent particles, moved to HSE06's gap, without excitons, local fields, phonons or spin–orbit coupling", "program": "dft", "known_error": "We have no test on magnets, and in our tests on 54 other crystals with direct gaps over 1.2 eV, it missed the refractive index measured below the gap by 3% on average."}, "notes": ["Spin–orbit coupling, which is left out, splits a partly filled f shell, and may change the gap and this spectrum markedly.", "The onsets share the error of HSE06's gap. We have no test on such magnets, and in our tests on four magnetic dioxides of actinides HSE06 missed the measured gap by 0.3 eV on average.", "The remaining notes are on the crystal's structure and ground state.", "Few compounds of Pa have been made, so a missing competing phase is likelier than usual.", "A partly filled 5f shell has several states in r²SCAN, and a calculation can end in one that is up to 0.1 eV per atom above the lowest, with another gap and another ranking of the magnetic orders.", "r²SCAN puts the filled 5f levels of protactinium too high and the empty ones too low, so the real gap may be much wider than r²SCAN's, as it was by 1.5 to 2 eV in our tests of three dioxides.", "With spin–orbit coupling a gap in r²SCAN+rVV10 is usually too narrow, so it needn't be nearer the real one than the gap without.", "r²SCAN+rVV10 can choose the wrong magnetic order, or give one to a crystal that really has none."], "caution": "Some of these results are doubtful; see the notes after them.", "structure": {"cell": {"a": 7.014, "c": 12.384}, "sites": [["Na", "2c", "1/3", "2/3", 0.25], ["Ga", "2b", 0, 0, 0], ["Pa", "2d", "2/3", "1/3", 0.25], ["Cl", "12i", 0.0129, 0.3638, 0.6286]], "relaxed_in": "r²SCAN+rVV10", "starting_structure": "a calculated one from the Alexandria database"}, "values": {"refractive_index_at_long_wavelengths": 1.75, "electronic_permittivity": 3.05, "refractive_index_at_589_nm": 1.78, "refractive_index_at_589_nm_by_polarisation": {"across c": 1.78, "along c": 1.77}, "birefringence_at_long_wavelengths": 0.012, "birefringence_at_589_nm": 0.011, "abbe_number": 35, "onset_of_direct_absorption_at_1_per_μm_eV": 4.63, "onset_above_band_gap_eV": 1.25, "onset_of_direct_absorption_at_10_per_μm_eV": 5.4, "direct_absorption_at_589_nm_per_μm": 0, "efficiency_of_an_ideal_solar_cell_0.5_μm_thick_by_direct_absorption_percent": 0.4}, "ground_state": {"method": "r²SCAN+rVV10", "program": "dft", "energy_above_hull_meV_per_atom": 63, "magnetic_order": "ferromagnetic", "kind_of_order_is_decided_in_this_method": false}, "notes_on_the_results": {"notes": ["Every transition is moved up by 2.09 eV, which makes the least direct gap 3.39 eV, as in HSE06. That is also its band gap, to within 0.02 eV.", "The transition across r²SCAN+rVV10's least direct gap, at M, is forbidden or nearly so: its Kane energy 2|p|²/m is under 0.01 eV. The first transition at that point whose mean Kane energy is 1 eV or more lies 3.05 eV higher.", "Direct absorption that is under 1 per μm, but can still matter in a thick piece, begins at the least direct gap of 3.39 eV.", "Some polarisation reaches 1 per μm at 4.59 eV, and at 4.70 eV all of them do, a spread of 0.12 eV. By axis, it is first reached at 4.59 eV across c and 4.70 eV along c.", "Up to 10 eV, the mean ε₂, smoothed by 0.1 eV, has peaks of 1.2 at 5.8 eV, 3.3 at 7.0 eV and 5.2 at 8.7 eV.", "The shift exceeds the gap that it corrects, so the strength of the absorption near the edge is uncertain. Where that absorption is strong, the index is uncertain too, even at long wavelengths. In a magnet one shift for all transitions is crude, and those within an ion's own shell, which colour many such crystals, are missing. With Pa, spin–orbit coupling could lower the edge by anything from almost nothing to about 1.2 eV, and no value from this spectrum is corrected for that. If p, d or f levels of Pa form a band edge, spin–orbit coupling mixes them, which can brighten a weak or forbidden transition, though not one that parity forbids, and can shrink the spread between polarisations. r²SCAN+rVV10 misplaces the f levels of Pa, so the transitions from or to them are unreliable.", "The remaining notes are on the crystal's structure and ground state.", "The ground state's moments on protactinium are the spins alone, without the orbital moments that spin–orbit coupling brings. The real moments on protactinium, and their order, may be quite different, or they may vanish.", "The magnetic order is undecided, since the lowest states are too close to rank with confidence. The spins lie 7.0 Å or more apart and hardly couple, so they would be paramagnetic at all but the lowest temperatures."]}, "run_times": {"this_property": ["HSE06 single point with band energies (18 atoms, 18 k-points, bands at 4 k-points, spin-polarised): 4.6 min on 16 vCPUs (Intel Xeon).", "HSE06 single point with band energies (18 atoms, 18 k-points, bands at 4 k-points, spin-polarised): 2.3 min on 32 vCPUs (Intel Xeon).", "PBEsol+U single point, 2 runs (18 atoms, 2×2×2 k-mesh, spin-polarised): 21 to 22 s each on 4 vCPUs (Intel Xeon).", "PBEsol+U search for the lowest filling of the orbitals (18 atoms, 2×2×2 k-mesh, spin-polarised, light settings): 13 s on 4 vCPUs (Intel Xeon).", "r²SCAN+rVV10 single point with independent-particle optics, 2 runs (18 atoms, 75 k-points, spin-polarised): 47 s (1 k-point for the optics, 53 empty bands) and 26 min (117 empty bands, k·p interpolation between the k-points) on 16 vCPUs (Intel Xeon).", "Together these used 9.6 vCPU-hours."]}}